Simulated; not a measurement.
{"formula": "Sc4TiPt5", "space_group": "P4/mmm", "property": "orbital make-up of the electronic states", "method": {"name": "r²SCAN, with Löwdin's projections of the states", "program": "our DFT code", "known_error": "In our tests on 61 crystals, our DFT code and VASP agreed within 0.05 eV on a centre and 1 point on a share nine times in ten, but another choice of orbitals often changes a share by 10 to 60% of itself, and typically moves a centre by 0.1 eV, or by 0.3 for an early metal's d and 0.7 for a metal's p."}, "notes": ["Our DFT code projects the states on free atoms' orbitals, made orthogonal by Löwdin's method, and our own script averages over energy, so counts and shares are approximate.", "A shell's centre is the mean energy of the middle 80% of its filled states, over all its element's atoms, and its marks are the means around their 10% and 90% points. Its count includes its share of the bonds, so a formally empty shell has one too.", "Energies are from the Fermi level, and states are counted down to −12 eV, or −17 for Sc 3d and Ti 3d. A shell may have gaps between its marks, so its centre is a mean and needn't be a level. Weight in a distant band can pull a mark far out, and the centre too.", "Densities of states are of both spins, and are converged to about 5%, except beside narrow peaks and in dips. Those at the Fermi level are averaged over about 0.1 eV, so beside a steep edge they take in its tail.", "The rest of the states lies in shells that aren't named, such as most elements' outer s, or in no orbital, as between the atoms. Most metals' empty p shells aren't projected on, so their neighbours' counts and shares take in part of that weight.", "The d shell of Sc is wide enough to take in part of the neighbours' states, so its weight in the filled states and at the Fermi level can be too high.", "These states are calculated without spin–orbit coupling, which would split Pt 5d."], "values": {"filled_shells": {"Sc 3d": {"electrons_per_atom": 1.8, "centre_eV": -3.08, "lower_mark_eV": -5.3, "upper_mark_eV": -0.4}, "Ti 3d": {"electrons_per_atom": 2.8, "centre_eV": -2.83, "lower_mark_eV": -5.6, "upper_mark_eV": -0.2}, "Pt 5d": {"electrons_per_atom": 9.0, "centre_eV": -3.94, "lower_mark_eV": -5.2, "upper_mark_eV": -2.3}}, "states_at_the_fermi_level_per_eV_per_atom": 0.75, "mean_states_per_eV_per_atom_in_ranges_from_the_fermi_level": {"−1.5 to 0 eV": 0.47, "−0.3 to 0 eV": 0.57, "0 to 0.3 eV": 0.95, "0 to 1.5 eV": 1.21}, "shares_at_the_fermi_level_percent": {"Sc 3d": 34, "Ti 3d": 24, "Pt 5d": 20, "the rest": 23}, "states_at_the_fermi_level_per_eV_per_atom_of_its_element": {"Sc 3d": 0.64, "Ti 3d": 1.79, "Pt 5d": 0.3}}, "structure": {"cell": {"a": 3.261, "c": 16.322}, "sites": [["Sc", "2g", 0, 0, 0.1956], ["Sc", "2g", 0, 0, 0.3983], ["Ti", "1a", 0, 0, 0], ["Pt", "1d", 0.5, 0.5, 0.5], ["Pt", "2h", 0.5, 0.5, 0.0889], ["Pt", "2h", 0.5, 0.5, 0.2958]], "relaxed_in": "r²SCAN", "starting_structure": "a calculated one from the Alexandria database"}, "ground_state": {"method": "r²SCAN", "program": "our DFT code", "energy_above_hull_meV_per_atom": 58, "magnetic_order": "none"}, "notes_on_the_results": {"notes": ["Within 1.5 eV of the Fermi level the density of states, per eV and atom and averaged over about 0.1 eV, is highest (1.66) at +1.25 eV. Within 1.5 eV of the Fermi level it is lowest (0.27) at −1.20 eV."]}, "run_times": {"this_property": ["Our DFT code, r²SCAN single point with density of states (10 atoms, 363 k-points, 1,600-point k-mesh for the density of states): 17 s on 16 vCPUs (AMD EPYC)."]}}